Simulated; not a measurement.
{"formula": "C16H14CdN6", "space_group": "P2_1/c", "property": "Bader charges", "method": {"name": "r²SCAN+rVV10, with Bader's analysis of the density", "program": "our DFT code", "known_error": "In our tests on over 100 crystals, our DFT code's and VASP's mean charges of an element differed by 0.01 e in the median, and by about 0.3 e at most, in perchlorates, where our DFT code's match a calculation with all the electrons."}, "notes": ["Sites are numbered by element in the order of the structure's list, and are given only where an element's atoms differ by 0.05 e or more.", "A Bader charge is not an oxidation state: in a salt it's usually smaller, and in an alloy it also counts how the atoms share the space.", "Our own script averages the atoms' charges, and gives any maximum of the density on a bond between two like atoms of a non-metal or metalloid to those atoms.", "The remaining notes are on the crystal's structure and ground state.", "The gap in r²SCAN+rVV10 is typically 20 to 30% too narrow, by our tests."], "values": {"mean_charges_e": {"Cd": 1.29, "C": 0.35, "N": -1.32, "H": 0.08}, "charges_of_unlike_sites_e": {"C1": 1.02, "C2": 0.54, "C3": 0.38, "C4": 0.37, "C5": -0.03, "C6": 0.54, "C7": -0.01, "C8": -0.04}, "mean_basin_volumes_Å3": {"Cd": 15.3, "C": 10.5, "N": 13.7, "H": 6.1}}, "structure": {"cell": {"a": 9.044, "b": 7.949, "c": 10.109, "beta": 91.12}, "sites": [["Cd", "2a", 0, 0, 0], ["C", "4e", 0.0493, 0.1902, 0.7107], ["C", "4e", 0.2104, 0.6651, 0.0881], ["C", "4e", 0.2212, 0.2389, 0.3491], ["C", "4e", 0.2221, 0.1284, 0.2441], ["C", "4e", 0.3204, 0.5439, 0.0864], ["C", "4e", 0.3284, 0.6747, 0.435], ["C", "4e", 0.4409, 0.564, 0.0034], ["C", "4e", 0.4429, 0.7104, 0.9263], ["N", "4e", 0.111, 0.1455, 0.8274], ["N", "4e", 0.1119, 0.1743, 0.1561], ["N", "4e", 0.2129, 0.6956, 0.5141], ["H", "4e", 0.0426, 0.623, 0.8343], ["H", "4e", 0.1158, 0.6494, 0.1512], ["H", "4e", 0.2887, 0.2426, 0.4381], ["H", "4e", 0.2911, 0.0199, 0.227], ["H", "4e", 0.3084, 0.0656, 0.6488], ["H", "4e", 0.3274, 0.561, 0.3756], ["H", "4e", 0.4682, 0.2369, 0.641]], "relaxed_in": "r²SCAN+rVV10", "starting_structure": "a measured one from the Crystallography Open Database"}, "ground_state": {"method": "r²SCAN+rVV10", "program": "our DFT code", "energy_above_hull_meV_per_atom": 181, "magnetic_order": "none"}, "notes_on_the_results": {"notes": ["The basins leave out 3% of the cell, where the density is under 0.001 electrons per bohr³."]}, "run_times": {"this_property": ["Our DFT code, r²SCAN+rVV10 single point with Bader charges (74 atoms, 54 k-points): 47 s on 16 vCPUs (AMD EPYC)."]}}